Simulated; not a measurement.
{"formula": "InHS", "space_group": "C2/m", "property": "band gap", "method": {"name": "HSE06, without phonons or spin–orbit coupling, but for the values that name the coupling", "program": "dft", "known_error": "In our tests on 150 semiconductors to which it gave 1 to 4 eV, HSE06 missed the measured gap by 0.3 eV on average, and was up to about 1 eV too narrow in ionic ones."}, "notes": ["Coordinates of k are in the reciprocal axes of the conventional cell."], "values": {"band_gap_eV": 2.55, "gap_type": "direct", "valence_top_at": "Γ", "conduction_bottom_at": "Γ", "least_direct_gap_eV": 2.55, "band_gap_with_spin_orbit_eV": 2.55}, "structure": {"cell": {"a": 6.697, "b": 3.865, "c": 10.391, "beta": 90.94}, "sites": [["In", "4i", 0.0032, 0, 0.1342], ["H", "4i", 0.0551, 0, 0.5053], ["S", "4i", 0.3271, 0, 0.7528]], "relaxed_in": "r²SCAN+rVV10", "starting_structure": "a calculated one from the Open Quantum Materials Database"}, "ground_state": {"method": "r²SCAN+rVV10", "program": "dft", "energy_above_hull_meV_per_atom": 26, "band_gap_eV": 2.06, "magnetic_order": "none"}, "notes_on_the_results": {"notes": ["The valence bands are as high at a point near k = (0.02, 0.09, 0), to within 0.01 eV.", "Spin–orbit coupling doesn't change the gap in r²SCAN on this structure, and so is taken not to change HSE06's.", "The remaining notes are on the crystal's structure and ground state.", "The crystal's relaxation began in space group P-1 with 6 atoms in the primitive cell, and ended within 0.03 Å of the higher symmetry of space group C2/m."]}, "run_times": {"this_property": ["HSE06 single point with band energies (6 atoms, 72 k-points, bands at 4 k-points): 16 s on 16 vCPUs (Intel Xeon).", "r²SCAN single point, 2 runs (6 atoms): 7 s (72 k-points) and 17 s (300 k-points) on 4 vCPUs (Intel Xeon).", "r²SCAN single point with band energies, 2 runs (6 atoms, 72 k-points): 14 s (bands at 30 k-points) and 22 s (bands at 235 k-points) on 4 vCPUs (Intel Xeon).", "r²SCAN+SOC single point with band energies (6 atoms, 72 k-points, with a search for the band edges over many further k-points): 14 s on 16 vCPUs (Intel Xeon).", "Together these used 12 vCPU-minutes.", "Of these, the runs added for a study of the band edges with spin–orbit coupling (methods run: r²SCAN, r²SCAN+SOC) used 7.7 vCPU-minutes.", "A calculation may also rest on runs that weren't added for it."]}}